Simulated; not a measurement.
{"formula": "Na2LaBiTe4", "space_group": "P2/m", "property": "relaxed structure and formation energy", "method": {"name": "r²SCAN+rVV10", "program": "dft"}, "notes": ["A learned potential took the relaxation's first steps, and DFT finished it. No distortion of lower symmetry was looked for, except any that an order of spins or orbitals brings, so the crystal may be unstable against one.", "The values with spin–orbit coupling rest on a further run, with no atom moved. All the others leave it out. In our tests on four compounds of Pb, formation energies lay 0.12 eV per atom below measured enthalpies on average without the coupling, and 0.03 below with it.", "The hull is built from a list of measured and predicted phases of these elements, in the same method. Most of those were relaxed by a learned potential and then loosely by DFT, which in a few left the potential's cell as it was.", "Without spin–orbit coupling, which lowers free atoms of Tl, Pb, Bi and Po, the cohesive energy is too high.", "A label such as Na1 counts that element's sites, in the structure's order.", "The formation energy is relative to bcc Na, double hcp La, rhombohedral Bi and trigonal Te.", "Our list of phases has no other structure of this formula, so none was compared.", "Without spin–orbit coupling, the gap in r²SCAN+rVV10 of a compound of Pb, Bi or Po can be far wider than the real one, as it is in PbTe and Bi₂Te₃.", "With spin–orbit coupling a gap in r²SCAN+rVV10 is usually too narrow, so it needn't be nearer the real one than the gap without."], "structure": {"cell": {"a": 7.867, "b": 4.541, "c": 7.892, "beta": 109.42}, "sites": [["Na", "1a", 0, 0, 0], ["Na", "1e", 0.5, 0.5, 0], ["La", "1f", 0, 0.5, 0.5], ["Bi", "1g", 0.5, 0, 0.5], ["Te", "2m", 0.2544, 0, 0.745], ["Te", "2n", 0.2592, 0.5, 0.2574]], "relaxed_in": "r²SCAN+rVV10", "before_relaxation": {"source": "a calculated one from the Alexandria database", "space_group": "P2/m", "cell": {"a": 7.934, "b": 4.587, "c": 8.021, "beta": 109.33}, "sites": [["Na", "1a", 0, 0, 0], ["Na", "1e", 0.5, 0.5, 0], ["La", "1f", 0, 0.5, 0.5], ["Bi", "1g", 0.5, 0, 0.5], ["Te", "2m", 0.252, 0, 0.7407], ["Te", "2n", 0.2594, 0.5, 0.261]]}}, "values": {"formation_energy_eV_per_atom": -1.133, "energy_above_hull_meV_per_atom": 11, "cohesive_energy_eV_per_atom": 3.52, "band_gap_eV": 1.59, "gap_is_direct": false, "least_direct_gap_eV": 1.75, "density_g_per_cm3": 5.65, "volume_Å3_per_atom": 33.24, "magnetic_order": "none", "formation_energy_with_spin_orbit_eV_per_atom": -1.097, "band_gap_with_spin_orbit_eV": 1.12, "least_direct_gap_with_spin_orbit_eV": 1.2, "dimensions_of_bonding": 3, "is_polar": false, "nearest_neighbours_Å": {"Bi–Te": 3.16, "La–Te": 3.21, "Na–Te": 3.21}, "neighbours": {"Na1": "6 Te (4 at 3.27 and 2 at 3.28 Å) [NaTe₆ octahedron]", "Na2": "6 Te (2 at 3.21 and 4 at 3.22 Å) [NaTe₆ octahedron]", "La": "6 Te (4 at 3.21 and 2 at 3.23 Å) [LaTe₆ octahedron]", "Bi": "6 Te at 3.16 Å [BiTe₆ octahedron]", "Te1": "1 Bi at 3.16 Å, 2 La at 3.21 Å and 3 Na (2 at 3.22 and 1 at 3.28 Å)", "Te2": "2 Bi at 3.16 Å, 3 Na (1 at 3.21 and 2 at 3.27 Å) and 1 La at 3.23 Å"}, "lowest_mixture_of_other_formulas": [{"formula": "NaBiTe2", "space_group": "R-3m", "share_of_atoms": 0.5, "formation_energy_eV_per_atom": -0.643, "structure_is_from": "the Materials Project"}, {"formula": "NaLaTe2", "space_group": "R-3m", "share_of_atoms": 0.5, "formation_energy_eV_per_atom": -1.645, "structure_is_by_analogy": true}], "energy_above_that_mixture_meV_per_atom": 11}, "notes_on_the_results": {"notes": ["Through its 6 Te, Na1 shares edges with 6 Na, 4 La and 2 Bi, and corners with 6 Bi. Through its 6 Te, Na2 shares edges with 6 Na, 2 La and 4 Bi, and corners with 6 La. Through its 6 Te, La shares edges with 6 Na, 2 La and 4 Bi, and corners with 6 Na. Through its 6 Te, Bi shares edges with 6 Na, 4 La and 2 Bi, and corners with 6 Na.", "No moments survive from a start with parallel spins.", "The band gap is indirect, from the zone-boundary point k = (0, 0.5, 0) to the zone-boundary point k = (0, 0, 0.5). The least direct gap lies at the zone-boundary point k = (0, 0, 0.5). Here k is in the reciprocal axes of the conventional cell."], "on_the_method": {"known_error": "On compounds with a large volume per atom in our tests, it missed measured formation enthalpies by 0.06 eV per atom and volumes by 1.7% on average. Its competing phases and elements may have used any of our builds. Put on one zero, their energies agreed within 0.13 meV per atom in nine of ten, but about one magnetic run in fifty ended in another state."}}, "run_times": {"relaxation_and_ground_state": ["The learned potential PET-MAD, first guess at the structure, which DFT may not use (8 atoms): 14 s on 4 vCPUs (AMD EPYC).", "r²SCAN+rVV10 single point, 3 runs (8 atoms): from 11 s (32 k-points) to 37 s (128 k-points) on 4 vCPUs (Intel Xeon), summing to 70 s.", "r²SCAN+rVV10 relaxation (8 atoms, 32 k-points, 5 steps): 27 s on 4 vCPUs (Intel Xeon).", "r²SCAN+rVV10 single point with band energies (8 atoms, 32 k-points, bands at 94 k-points): 12 s on 16 vCPUs (Intel Xeon).", "r²SCAN+rVV10 single point with band energies (8 atoms, 32 k-points, bands at 24 k-points): 17 s on 4 vCPUs (Intel Xeon).", "r²SCAN+rVV10+SOC single point with band energies, 2 runs (8 atoms, 32 k-points): 11 s (bands at 11 k-points) and 18 s (with a search for the band edges over many further k-points) on 16 vCPUs (Intel Xeon).", "Together these used 19 vCPU-minutes."]}}